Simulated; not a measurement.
{"formula": "PuOCl2", "space_group": "Immm", "property": "magnetic ground state among collinear orders", "method": {"name": "r²SCAN+rVV10", "program": "dft", "known_error": "On compounds of Ce, Yb and the actinides in our tests, it told rightly whether a magnet has a net moment or is an antiferromagnet in 29 of 41, and gave moments to 30 of 43 that have no magnetic order."}, "notes": ["The moments are spins alone, and a site's is that within a sphere whose radius is about 0.4 of its atom's shortest bond.", "The values with spin–orbit coupling rest on a further run, with no atom moved and the spins started along c. All the others leave it out. A small change in an actinide's spin doesn't show that the coupling matters little.", "A partly filled 5f shell has several states in r²SCAN, and a calculation can end in one that is up to 0.1 eV per atom above the lowest, with another gap and another ranking of the magnetic orders.", "The moments on plutonium are the spins alone, without the orbital moment, which opposes the spin and is usually as large or larger. The real moments on plutonium, and their order, may be quite different, or they may vanish.", "r²SCAN puts the filled 5f levels of plutonium too high and the empty ones too low, so the real gap may be much wider than r²SCAN's, as it was by 1.5 to 2 eV in our tests of three dioxides."], "caution": "Some of these results are doubtful; see the notes after them.", "values": {"magnetic_order": "ferromagnetic", "kind_of_order_is_decided_in_this_method": false, "net_moment_μB_per_formula_unit": 4.0, "magnetisation_T": 0.5, "site_moments_μB": {"Pu": 3.44, "O": -0.12}, "with_spin_orbit": {"sizes_of_spin_moments_μB": {"Pu": 3.27}, "net_spin_moment_μB_per_formula_unit": 3.84}, "without_it_on_the_same_k_points": {"sizes_of_spin_moments_μB": {"Pu": 3.44}, "net_spin_moment_μB_per_formula_unit": 4.0}, "list_of_orders": [{"order": "parallel spins", "energy_meV_per_magnetic_atom": 0}, {"order": "spins opposed in none of the Pu–Pu pairs at 4.11 Å, none at 4.25 Å and all at 6.14 Å", "energy_meV_per_magnetic_atom": 0.8}, {"order": "spins opposed in all of the Pu–Pu pairs at 4.11 Å, none at 4.25 Å and half at 6.14 Å", "energy_meV_per_magnetic_atom": 6.9}, {"order": "spins opposed in all of the Pu–Pu pairs at 4.11 Å, all at 4.25 Å and half at 6.14 Å", "energy_meV_per_magnetic_atom": 8.2}]}, "structure": {"cell": {"a": 4.107, "b": 4.252, "c": 10.754}, "sites": [["Pu", "2a", 0, 0, 0], ["O", "2b", 0, 0.5, 0.5], ["Cl", "4j", 0.5, 0, 0.3419]], "relaxed_in": "r²SCAN+rVV10", "starting_structure": "a calculated one from the Alexandria database"}, "ground_state": {"method": "r²SCAN+rVV10", "program": "dft", "energy_above_hull_meV_per_atom": 93}, "notes_on_the_results": {"notes": ["By their coarse meshes of k-points, the list's energies can be several meV off.", "The crystal's relaxation moved far from the starting structure.", "The magnetic order is undecided, since the lowest states are too close to rank with confidence. One of them has opposed spins and no net moment, and the values are for another. The pairs that O bridges at over 140° are Pu–O–Pu at 4.11 Å (180°).", "This is the lowest state found from ten collinear starts. The list's distances and energies, per Pu, are from rougher runs with fewer k-points, on the structure relaxed from parallel spins. With the two compared states relaxed and with the full k-points, the best other state lies 0.8 meV per Pu higher. The gap depends on the order: in r²SCAN+rVV10 and on the same k-points, another state, with opposed spins and no net moment, has a gap that is 0.08 eV wider. The list leaves out further states, from +164 up."]}}